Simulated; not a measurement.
{"formula": "DyCd", "space_group": "Pm-3m", "property": "orbital make-up of the electronic states", "method": {"name": "r²SCAN, with Löwdin's projections of the states", "program": "our DFT code", "known_error": "In our tests on 61 crystals, our DFT code and VASP agreed within 0.05 eV on a centre and 1 point on a share nine times in ten, but another choice of orbitals often changes a share by 10 to 60% of itself, and typically moves a centre by 0.1 eV, or by 0.3 for an early metal's d and 0.7 for a metal's p."}, "notes": ["Our DFT code projects the states on free atoms' orbitals, made orthogonal by Löwdin's method, and our own script averages over energy, so counts and shares are approximate.", "A shell's centre is the mean energy of the middle 80% of its filled states, over all its element's atoms, and its marks are the means around their 10% and 90% points. Its count includes its share of the bonds, so a formally empty shell has one too.", "In our tests against measurement (in arXiv:1505.05245 and arXiv:2007.11150), r²SCAN put the d states of Zn and Cd 1.6 to 3.2 eV too high.", "Energies are from the Fermi level, and states are counted down to −17 eV. A shell may have gaps between its marks, so its centre is a mean and needn't be a level. Weight in a distant band can pull a mark far out, and the centre too.", "Densities of states are of both spins, and are converged to about 5%, except beside narrow peaks and in dips. Those at the Fermi level are averaged over about 0.1 eV, so beside a steep edge they take in its tail.", "The rest of the states lies in shells that aren't named, such as most elements' outer s, or in no orbital, as between the atoms. Most metals' empty p shells aren't projected on, so their neighbours' counts and shares take in part of that weight.", "The d shell of Dy is wide enough to take in part of the neighbours' states, so its weight in the filled states and at the Fermi level can be too high.", "The remaining notes are on the crystal's structure and ground state.", "Dy is calculated as trivalent, with its 4f electrons held in the core, so their moment and levels are left out. Its PAW file is pslibrary's, regenerated with an added f projector that was set by agreement with VASP."], "values": {"filled_shells": {"Dy 5d": {"electrons_per_atom": 2.5, "centre_eV": -1.69, "lower_mark_eV": -4.8, "upper_mark_eV": -0.2}, "Cd 4d": {"electrons_per_atom": 9.9, "centre_eV": -8.96, "lower_mark_eV": -9.1, "upper_mark_eV": -8.8}}, "states_at_the_fermi_level_per_eV_per_atom": 0.93, "mean_states_per_eV_per_atom_in_ranges_from_the_fermi_level": {"−1.5 to 0 eV": 0.68, "−0.3 to 0 eV": 0.78, "0 to 0.3 eV": 1.08, "0 to 1.5 eV": 0.81}, "shares_at_the_fermi_level_percent": {"Dy 5d": 80, "Cd 4d": 1, "the rest": 19}, "states_at_the_fermi_level_per_eV_per_atom_of_its_element": {"Dy 5d": 1.48, "Cd 4d": 0.027}}, "structure": {"cell": {"a": 3.72}, "sites": [["Dy", "1a", 0, 0, 0], ["Cd", "1b", 0.5, 0.5, 0.5]], "relaxed_in": "r²SCAN", "starting_structure": "a calculated one from the Materials Project"}, "ground_state": {"method": "r²SCAN", "program": "our DFT code", "energy_above_hull_meV_per_atom": 0, "magnetic_order_without_4f_moments": "none"}, "notes_on_the_results": {"notes": ["Within 1.5 eV of the Fermi level the density of states, per eV and atom and averaged over about 0.1 eV, is highest (1.34) at +1.30 eV. Within 1.5 eV of the Fermi level it is lowest (0.14) at +0.70 eV."]}, "run_times": {"this_property": ["Our DFT code, r²SCAN single point with density of states (2 atoms, 10×10×10 k-mesh, 18×18×18 k-mesh for the density of states): 7 s on 4 vCPUs (AMD EPYC)."]}}